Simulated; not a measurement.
{"formula": "GdB6", "space_group": "Pm-3m", "property": "the elastic constants, and the bulk, shear and Young's moduli, in a hybrid", "method": {"name": "small strains in a hybrid, starting from the crystal as relaxed in PBE0", "program": "dft", "run_in": "PBE0", "in_general": "The crystal is strained slightly along each independent direction, in the hybrid that relaxed it and its own magnetic order. Each cell's atoms are relaxed on a coarse k-mesh, and r²SCAN's change of stress on a fine one corrects for that, except in a magnetic or correlated insulator, or where a strain nearly closes r²SCAN's gap. The moduli are Hill's means at 0 K. The DFT code relaxes the crystal and each strained cell's atoms, and gives the stresses. Our own scripts combine them and fit the constants.", "caveats": ["The DFT code strained the relaxed crystal in PBE0. Its largest moment is 7.07 μB. Its stresses are corrected for a coarse k-mesh by runs of r²SCAN."]}, "caution": "Some of these results are doubtful; see the notes after them.", "values": {"bulk_modulus_in_GPa": 183, "shear_modulus_in_GPa": 102, "Young's_modulus_in_GPa": 258}, "structure": {"cell": {"a": 4.092}, "sites": [["Gd", "1a", 0, 0, 0], ["B", "6f", 0.1996, 0.5, 0.5]], "relaxed_in": "PBE0", "starting_structure": "a measured one from the Crystallography Open Database"}, "notes_on_the_results": {"notes": ["The DFT code strained the relaxed crystal in PBE0. Its largest moment is 7.07 μB. Its stresses are corrected for a coarse k-mesh by runs of r²SCAN. r²SCAN has next to no gap there, so that correction is rough. With unscreened exchange a metal's shear constants may be further off.", "Elastic constants in GPa (atoms relaxed under strains of about 2%, averaged over magnetic domains): C₁₁ = 491, C₁₂ = 29.0, C₄₄ = 54.8.", "A polycrystal, by Hill's mean: bulk modulus 183 GPa, shear modulus 102 GPa, Young's modulus 258 GPa, Poisson's ratio 0.26. The crystal is so anisotropic that the mean is only a rough guide, since Reuss's and Voigt's bounds put the shear modulus between 78.8 and 125 GPa.", "With 175 k-points on the coarse mesh in place of 108, the bulk and shear moduli are 183 and 102 GPa, and single strains' stiffnesses move by up to 4%.", "Held at the hybrid's lattice and not its own, and with its atoms relaxed, r²SCAN gives a bulk modulus of 183 GPa and a shear modulus of 104 GPa."], "on_the_method": {"caveats": ["r²SCAN has next to no gap there, so that correction is rough. With unscreened exchange a metal's shear constants may be further off.", "With 175 k-points on the coarse mesh in place of 108, the bulk and shear moduli are 183 and 102 GPa, and single strains' stiffnesses move by up to 4%."]}}, "run_times": {"this_calculation": ["r²SCAN relaxation in a fixed cell for the elastic constants, 5 runs (14 atoms, 1,400 k-points, spin-polarised): from 37 s (3 steps) to 4.2 min (5 steps) on 16 vCPUs, summing to 12 min.", "PBE0 relaxation in a fixed cell for the elastic constants, 5 runs (14 atoms, 108 k-points, spin-polarised, 4 steps): 3.6 to 5.5 min each on 16 vCPUs, summing to 24 min.", "r²SCAN single point for the elastic constants, 7 runs (14 atoms, spin-polarised): from 8 s (108 k-points) to 46 s (175 k-points) on 4 vCPUs, summing to 4.1 min.", "r²SCAN single point for the elastic constants, 7 runs (14 atoms, spin-polarised): from 13 s (175 k-points) to 86 s (1,400 k-points) on 16 vCPUs, summing to 4.9 min.", "PBE0 single point for the elastic constants, 4 runs (14 atoms, 175 k-points, spin-polarised): 2.2 to 3.3 min each on 16 vCPUs, summing to 10 min.", "Together these used 14 vCPU-hours."]}}